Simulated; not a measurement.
{"formula": "EuYbH2Br2", "space_group": "P4mm", "property": "Mössbauer parameters", "of": {"nucleus": "151Eu"}, "method": {"name": "r²SCAN", "program": "dft", "known_error": "In our tests its isomer shifts missed 26 measured ones by 1.3 mm/s on average, of a range of 14."}, "notes": ["The parameters are for atoms at rest. Velocities are for the γ ray of 21.54 keV. The coupling is eQVzz, for the ground level's tabulated quadrupole moment Q of +903 mb (Stone, IAEA, INDC(NDS)-0833, 2021).", "The isomer shift is against EuF₃, from the density at the nucleus by a straight line that is fitted to the measured shifts of 26 sites. It spreads the shifts of Eu(II) about half as widely again as they are measured. For Eu(III) it has held only in oxides and a fluoride. Beside Cl and Br, r²SCAN left that ion partly divalent, and its shift 4 mm/s too low. We haven't compared this nucleus's calculated couplings with measured ones.", "Spin–orbit coupling is left out, which can move the gradients at and beside Eu and Yb. In our tests it moved some heavy elements' by next to nothing, and Bi's in Bi₂Se₃ by over half.", "The gradients are those of the magnetic state, whose order, uneven filling of the orbitals or slight distortion can give a site a gradient or an asymmetry that the structure's symmetry forbids.", "The remaining notes are on the crystal's structure and ground state.", "r²SCAN can make the volume of a compound of divalent Eu 5% too small. r²SCAN binds trivalent Yb too weakly, by about 0.6 eV for each Yb atom beyond its usual error, and divalent YbCl₂ by 0.4, in our tests against measurement.", "r²SCAN puts europium's and ytterbium's filled 4f states too high, so the real gap may be much wider than r²SCAN's.", "With spin–orbit coupling a gap in r²SCAN is usually too narrow, so it needn't be nearer the real one than the gap without.", "r²SCAN can choose the wrong magnetic order, or give one to a crystal that really has none."], "caution": "The crystal's structure or ground state is in some doubt; see the notes after the results.", "values": {"sites": {"Eu": {"isomer_shift_mm_per_s": -12.2, "quadrupole_coupling_mm_per_s": 6.97, "Vzz_1e21_V_per_m2": 5.55, "asymmetry": 0, "Vzz_axis": "along c"}}}, "structure": {"cell": {"a": 3.937, "c": 7.821}, "sites": [["Eu", "1a", 0, 0, 0], ["Yb", "1b", 0.5, 0.5, 0.3386], ["H", "2c", 0.5, 0, 0.1783], ["Br", "1a", 0, 0, 0.5], ["Br", "1b", 0.5, 0.5, 0.83]], "relaxed_in": "r²SCAN", "starting_structure": "a calculated one from the Open Quantum Materials Database"}, "ground_state": {"method": "r²SCAN", "program": "dft", "energy_above_hull_meV_per_atom": 17, "magnetic_order": "ferromagnetic", "kind_of_order_is_decided_in_this_method": false}, "notes_on_the_results": {"notes": ["No hyperfine field is given, since in our tests at Eu and Gd its contact part was 3 to 8 times the whole measured field.", "The remaining notes are on the crystal's structure and ground state.", "The magnetic order is undecided, since the lowest states are too close to rank with confidence."]}, "run_times": {"this_property": ["r²SCAN single point with electric field gradients (6 atoms, 512 k-points, spin-polarised): 82 s on 4 vCPUs (Intel Xeon)."]}}